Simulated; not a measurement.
{"formula": "Mn2ZrF8", "space_group": "I-4", "property": "altermagnetism and spin splitting", "method": {"name": "r²SCAN+U (U = 1.7 eV on Mn)", "program": "dft", "known_error": "Its classing of a given order agreed with a second analysis for all 137 antiferromagnets in our tests, so it is as sure as the calculated order and structure."}, "notes": ["The remaining notes are on the crystal's structure and ground state.", "In our tests on five chlorides and bromides, the gap in r²SCAN with a U was up to 1.5 eV too narrow. We have tested no fluoride, whose gap may be several eV too narrow.", "r²SCAN+U can choose the wrong magnetic order, or give one to a crystal that really has none."], "caution": "Some of these results are doubtful; see the notes after them.", "values": {"is_altermagnet": false, "largest_spin_moment_within_a_sphere_μB": 4.22, "best_other_order_less_best_altermagnet_meV_per_magnetic_atom": -0.2}, "structure": {"cell": {"a": 4.996, "c": 10.87}, "sites": [["Mn", "4e", 0, 0, 0.3229], ["Zr", "2a", 0, 0, 0], ["F", "8g", 0.182, 0.189, 0.1682], ["F", "8g", 0.2241, 0.7627, 0.5612]], "relaxed_in": "r²SCAN+U (U = 1.7 eV on Mn)", "starting_structure": "a calculated one from the Open Quantum Materials Database"}, "ground_state": {"method": "r²SCAN+U", "program": "dft", "energy_above_hull_meV_per_atom": 0, "magnetic_order": "antiferromagnetic"}, "notes_on_the_results": {"notes": ["In the calculated order, spins are parallel out to 3.85 Å, and opposed in all of the Mn–Mn pairs at 3.87 Å and in none at 5.00 Å. The real crystal's pattern can be another.", "It isn't an altermagnet, since a translation takes one spin's atoms to the other's, which makes the two spins' bands the same at every k-point. Of the orders that were searched, the best altermagnet lies within 0.5 meV per Mn of it, which is too close to rank. That compares the best order of each sort on the structure and k-points of the search's rougher runs, and so leaves out what each gains by relaxing.", "The remaining notes are on the crystal's structure and ground state.", "The crystal's structure is within 0.1 Å of space group I-42m."]}}